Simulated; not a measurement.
{"formula": "YIrSi", "space_group": "Pnma", "property": "core-level shift in X-ray photoemission", "of": {"line": "Y 3d", "reference": "yttrium, in space group 194"}, "method": {"name": "r²SCAN without spin–orbit coupling, with a core electron lifted to the Fermi level on one atom in a supercell of 48 atoms, and the valence electrons relaxed (ΔSCF). Our own script subtracts the reference crystal's result", "program": "VASP 6.6.1", "known_error": "In our tests on 43 lines of metals it missed the measured shifts by 0.3 eV on average, and Pd's and Pt's in intermetallics were about 0.6 too high."}, "notes": ["A positive shift is a higher binding energy than the reference's. The initial-state part is from the level's depth in the ground state, and the screening part is positive where the hole is screened less well than in the reference. Satellites, vibrations and surfaces are left out.", "The level's depth is from the crystal's own cell, and the screening part from two runs of the supercell with the same settings, with the hole and without. There the hole's atom is a species of its own, and the others may have softer PAW files.", "The reference was calculated at its measured structure."], "structure": {"cell": {"a": 6.852, "b": 4.222, "c": 7.428}, "sites": [["Y", "4c", 0.0014, 0.25, 0.1877], ["Ir", "4c", 0.1559, 0.25, 0.5665], ["Si", "4c", 0.3002, 0.25, 0.8912]], "relaxed_in": "r²SCAN", "starting_structure": "a calculated one from the Materials Project"}, "values": {"binding_energy_from_the_fermi_level_eV": 155.54, "binding_energy_shift_eV": -0.26, "initial_state_part_eV": -0.76, "screening_part_eV": 0.51, "counted_from": "the Fermi level", "reference_counted_from": "the Fermi level"}, "ground_state": {"method": "r²SCAN", "program": "our DFT code", "energy_above_hull_meV_per_atom": 0, "magnetic_order": "none"}, "notes_on_the_results": {"notes": ["The remaining notes are on the crystal's structure and ground state.", "An estimate puts this formula's other structure higher. It rests on a stored DFT result in ABINIT's r²SCAN, shifted by a fit to the scale of our DFT code's r²SCAN. Only the shift depends on a structure that a learned potential relaxed."]}, "run_times": {"this_property": ["VASP, r²SCAN ground state with its core levels, 2 runs: 54 s (2 atoms, 3,888 k-points) and 1.9 min (12 atoms, 400 k-points) on 16 vCPUs (Intel Xeon).", "VASP, r²SCAN ΔSCF core-level binding energy from a ground state and a core-hole run, 2 runs (3×3×3 k-mesh): 9.4 min (36 atoms) and 18 min (48 atoms) on 16 vCPUs (AMD EPYC).", "Together these used 8.0 vCPU-hours.", "Its runs, timed or not, include those on its reference."]}}